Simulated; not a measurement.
{"formula": "Ca2RhZn3", "space_group": "R-3m", "property": "surface energy and work function", "of": {"face": "(0 0 0 1)", "terminations": ["Ca, with Rh at 0.52 Å beneath it as cut", "3 Zn, with Ca at 1.70 Å beneath it as cut"]}, "method": {"name": "r²SCAN on a slab", "program": "dft", "known_error": "In our r²SCAN tests, work functions were 0.2 eV too low on average and up to 0.7 (37 faces of 16 crystals), and five elements' mean surface energies within 21% of measurement; compounds' are untested."}, "notes": ["The surface stress is rough: in our test on one face of a metal, it went from 0.8 to 1.9 N/m with the mesh and the thickness.", "The cut breaks 35.9 Ca–Zn (3.15 to 3.18 Å), 12.0 Rh–Zn (2.71 Å) and 4.0 Ca–Ca (3.40 Å) bonds per nm², for the two new faces together.", "The slab's two sides differ, so its energy and stress are their means, and any pair of numbers is in the order of the terminations.", "The slab is bare and stoichiometric. A learned potential (PET-OMat) chose its cut and starting positions, from which r²SCAN relaxed it, with its middle held. A reconstruction may have been missed, and no other thickness was tried."], "caution": "The crystal's structure or ground state is in some doubt; see the notes after the results.", "values": {"mean_surface_energy_J_per_m2": 1.09, "work_function_eV": [3.02, 4.36], "mean_tensile_surface_stress_averaged_over_directions_N_per_m": 0.6, "outer_atoms_move_out_from_slab_middle_A": [{"Ca": 0.38}, {"Zn": -0.14}]}, "structure": {"cell": {"a": 5.382, "c": 13.322}, "sites": [["Ca", "6c", 0, 0, 0.3722], ["Rh", "3a", 0, 0, 0], ["Zn", "9d", 0.5, 0, 0.5]], "relaxed_in": "r²SCAN", "starting_structure": "a calculated one from the Alexandria database", "slab": {"atoms": 24, "thickness_A": 17.8, "surface_cell": {"a": 5.38, "b": 5.38, "gamma": 120.0}}}, "ground_state": {"method": "r²SCAN", "program": "dft", "energy_above_hull_meV_per_atom": 25, "magnetic_order": "none"}, "notes_on_the_results": {"notes": ["Another cut of this face gives 1.0 J/m².", "The remaining notes are on the crystal's structure and ground state.", "The crystal lies 25 meV per atom above another structure of this formula, one built by analogy with a form of Ca₂RhAl₃, in space group P6_3/mmc."]}, "run_times": {"this_property": ["The learned potential PET-OMat, first guess at the structure, which DFT may not use (6 atoms): 8 s on 4 vCPUs (AMD EPYC).", "The learned potential PET-OMat, screening and relaxations of candidate slabs, 3 runs (at most 112 atoms): from 44 s (1 face) to 5.2 min (12 faces) on 16 vCPUs (AMD EPYC), summing to 6.8 min.", "r²SCAN relaxation in a fixed cell (24 atoms, 49 k-points, cell with vacuum, 4 steps): 1.7 min on 4 vCPUs (AMD EPYC 9R45).", "r²SCAN relaxation in a fixed cell (48 atoms, 28 k-points, cell with vacuum, 4 steps): 62 s on 16 vCPUs (AMD EPYC).", "r²SCAN relaxation in a fixed cell (48 atoms, 28 k-points, cell with vacuum, 5 steps): 5 s on one H100 GPU.", "r²SCAN single point, 3 runs (cell with vacuum): from 47 s (48 atoms, 55 k-points) to 67 s (48 atoms, 60 k-points) on 16 vCPUs (AMD EPYC), summing to 2.8 min.", "r²SCAN single point, 3 runs: from 35 s (6 atoms, 1,815 k-points) to 90 s (12 atoms, 900 k-points) on 4 vCPUs (AMD EPYC 9R45), summing to 3.2 min.", "r²SCAN relaxation in a fixed cell, 3 runs (cell with vacuum): from 29 s (24 atoms, 49 k-points, 4 steps) to 2.6 min (48 atoms, 28 k-points, 5 steps) on 16 vCPUs, summing to 3.8 min.", "r²SCAN single point, 4 runs: from 17 s (24 atoms, 121 k-points, cell with vacuum) to 2.2 min (48 atoms, 66 k-points, cell with vacuum) on 16 vCPUs, summing to 4.2 min.", "r²SCAN single point, 2 runs (6 atoms): 51 s (1,815 k-points) and 83 s (1,870 k-points) on 4 vCPUs (Intel Xeon).", "Together these used 5.5 vCPU-hours and 5 s of an H100.", "These runs were for 6 cuts of its faces together."]}}